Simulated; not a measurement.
{"formula": "Sr5In", "space_group": "C2/m", "property": "plasma frequency and Fermi velocity", "method": {"name": "r²SCAN", "program": "The DFT code and BoltzTraP2 26.3.1", "known_error": "In our tests on 28 metals, its plasma frequencies missed the measured ones by 13% in the median and were mostly too high, most of all in the magnets Fe and FeSn, at 1.7 and 2.6 times the measured."}, "notes": ["BoltzTraP2 interpolated the bands from 314 irreducible k-points. The sums over the Fermi surface are at 300 K, without spin–orbit coupling. The plasma frequency is Drude's, unscreened. All electrons are taken to have one mean free path λ, which isn't calculated. Correlations that make electrons heavier are left out.", "These are the figures of the magnetic order that is given, and can change much with that order."], "caution": "The crystal's structure or ground state is in some doubt; see the notes after the results.", "values": {"plasma_frequency_eV": 1.98, "rms_fermi_velocity_1e5_m_per_s": 3.17, "resistivity_times_mean_free_path_1e-16_ohm_m2": 46.3, "lowest_plasma_frequency_eV": 1.21, "highest_plasma_frequency_eV": 2.75, "resistivity_times_mean_free_path_along_best_axis_1e-16_ohm_m2": 30.7, "resistivity_times_mean_free_path_along_worst_axis_1e-16_ohm_m2": 93.8}, "structure": {"cell": {"a": 14.528, "b": 4.253, "c": 10.267, "beta": 113.23}, "sites": [["Sr", "2a", 0, 0, 0], ["Sr", "4i", 0.3341, 0, 0.2201], ["Sr", "4i", 0.3684, 0, 0.6295], ["In", "2c", 0, 0, 0.5]], "relaxed_in": "r²SCAN", "starting_structure": "a calculated one from the Alexandria database"}, "ground_state": {"method": "r²SCAN", "program": "dft", "energy_above_hull_meV_per_atom": 44, "magnetic_order": "antiferromagnetic"}, "notes_on_the_results": {"notes": ["The plasma frequency is 2.75 eV along b, 1.66 along [10−1] and 1.21 at 20° from [101], with a root mean square of 1.98. On their own k-mesh, these sums have 0.73 states per eV and atom at the Fermi level.", "The resistivity times λ is 30.7 × 10⁻¹⁶ Ω m² along b, 46.4 at 7° from [10−1] and 93.8 at 14° from [101], with a harmonic mean of 46.3.", "The remaining notes are on the crystal's structure and ground state.", "Only some starts reach its moments, and DFT often gives such a metal moments that the real one lacks, so this one's may not be real."]}, "run_times": {"this_property": ["r²SCAN single point with band energies, 5 runs (12 atoms, 192 k-points, spin-polarised): from 63 s (bands at 43 k-points) to 2.0 min (bands at 320 k-points) on 16 vCPUs (AMD EPYC), summing to 7.5 min.", "BoltzTraP2, band interpolation and Boltzmann transport, 3 runs (12 atoms): from 3 s (16 bands, 43 irreducible k-points) to 5 s (18 bands, 314 irreducible k-points) on 4 vCPUs (AMD EPYC), summing to 12 s.", "Together these used 2.0 vCPU-hours."]}}